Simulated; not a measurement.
{"formula": "LiInSeS", "space_group": "I2_12_12_1", "property": "spin–orbit splittings at the band edges", "method": {"name": "r²SCAN with spin–orbit coupling", "program": "dft", "known_error": "In our tests on 11 semiconductors with no atom heavier than tellurium, r²SCAN's split-off energies were typically 5% under the measured ones (in Carrier and Wei, arXiv:cond-mat/0403409), while its gaps are usually too narrow, and its spin splittings have had only one test against measurement (Sakano et al., arXiv:1205.3005)."}, "notes": ["The bands, and so the gap, were made self-consistent with spin–orbit coupling, with no atom moved.", "The remaining notes are on the crystal's structure and ground state.", "The gap in r²SCAN is typically 20 to 30% too narrow, by our tests."], "structure": {"cell": {"a": 5.783, "b": 5.907, "c": 11.469}, "sites": [["Li", "4c", 0, 0.25, 0.1118], ["In", "4c", 0, 0.25, 0.6234], ["Se", "4a", 0.2327, 0, 0.25], ["S", "4b", 0.25, 0.5043, 0]], "relaxed_in": "r²SCAN", "starting_structure": "a calculated one from the Open Quantum Materials Database"}, "values": {"r²SCAN_gap_without_the_coupling_eV": 2.4, "r²SCAN_gap_with_the_coupling_eV": 2.33, "valence_top_at": "Γ", "conduction_bottom_at": "Γ", "valence_split_off_energy_eV": 0.25, "valence_spin_splitting_meV": 0, "valence_spin_splitting_coefficient_α_eV_Å": "under 0.05", "conduction_spin_splitting_meV": 0, "conduction_spin_splitting_coefficient_α_eV_Å": "under 0.05"}, "ground_state": {"method": "r²SCAN", "program": "dft", "energy_above_hull_meV_per_atom": 4, "magnetic_order": "none"}, "notes_on_the_results": {"notes": ["Without the coupling, the valence edge at Γ has three levels within 25 meV. With it, the second pair of levels there lies 8.0 meV lower than the first, and the third 256 meV lower. That fits one threefold level which the crystal field has split, with a split-off energy of 252 meV, though the levels' orbitals weren't examined.", "Without the coupling, the conduction edge isn't a threefold level that lies clear of the other bands, so it gets no split-off energy.", "Spins at the valence edge: the band's two branches lie within 1 meV of each other. Near Γ they have no splitting that is linear in k, or one with a coefficient under 0.05 eV Å. The fit gives about 0.044, which is too small to be resolved here.", "Spins at the conduction edge: the band's two branches lie within 1 meV of each other. Near Γ they have no splitting that is linear in k, or one with a coefficient under 0.05 eV Å. The fit gives about 0.011, which is too small to be resolved here."]}, "run_times": {"this_property": ["r²SCAN+SOC single point with band energies (8 atoms, 48 k-points, with a search for the band edges over many further k-points): 26 s on 16 vCPUs (Intel Xeon)."]}}